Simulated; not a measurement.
{"formula": "La2Co4Ge3P", "space_group": "P4mm", "property": "magnetocrystalline anisotropy and orbital moments", "method": {"name": "r²SCAN with spin–orbit coupling, in the projected form, by second variation, summed by tetrahedra, without the spins' canting", "program": "dft", "known_error": "On 20 ferromagnetic metals in our tests, given their measured structures and orders, it had the measured easy direction for 16 and the anisotropy constant within a factor of two for 10, but another order can reverse its sign. r²SCAN has no unique form for spins that can tilt. On 60 random magnets with small cells, in the DFT code but with smearing, older PAW data and coarser k-meshes, the spin–orbit part in its multicollinear form, which we trust less, differed from the projected form's by a median of 21%, and had the other sign for 6."}, "notes": ["The anisotropy is for 0 K, and includes the dipolar energy. We haven't tested the orbital moments against measurements.", "An element's sites are numbered as they come in the structure.", "The remaining notes are on the crystal's structure and ground state.", "r²SCAN puts the magnetic metals Cr, Fe and Co too low in energy beside many of their compounds, so one that has been made can seem unstable, most of all where that element is among its competing phases.", "r²SCAN can give a metal moments that are too large, or that the real one lacks, and can choose the wrong order."], "caution": "The crystal's structure or ground state is in some doubt; see the notes after the results.", "values": {"anisotropy_constant_MJ_per_m3": -1.05, "anisotropy_energy_meV_per_magnetic_atom": -0.27, "easy_plane_at_right_angles_to": "c", "direction_is_clear_of_the_k_point_error": true, "field_that_turns_it_out_of_the_plane_T": 12, "spin_magnetisation_T": 0.23, "orbital_moments_μB": {"spins along c": {"La1": -0.001, "Co1": 0.036, "Co2": 0.029, "Ge2": -0.002, "Ge3": -0.003, "P": 0.002}, "spins along a": {"La1": -0.009, "Co1": 0.041, "Co2": 0.038, "Ge2": 0.0, "Ge3": 0.0, "P": 0.001}}}, "structure": {"cell": {"a": 4.097, "c": 10.002}, "sites": [["La", "1a", 0, 0, 0], ["La", "1b", 0.5, 0.5, 0.4933], ["Co", "2c", 0.5, 0, 0.2367], ["Co", "2c", 0.5, 0, 0.7467], ["Ge", "1a", 0, 0, 0.356], ["Ge", "1a", 0, 0, 0.6347], ["Ge", "1b", 0.5, 0.5, 0.8555], ["P", "1b", 0.5, 0.5, 0.1436]], "relaxed_in": "r²SCAN", "starting_structure": "a calculated one, made by putting other elements into a structure from the Materials Project or the Crystallography Open Database and relaxing it with the learned potential PET-OMat"}, "ground_state": {"method": "r²SCAN", "program": "dft", "energy_above_hull_meV_per_atom": 8, "magnetic_order": "ferromagnetic", "kind_of_order_is_decided_in_this_method": false}, "notes_on_the_results": {"notes": ["Spin–orbit coupling is added to the collinear state by second variation. In r²SCAN the spin moments within atomic spheres are Co1 0.96, Co2 0.80 μB.", "The spins lie in the plane at right angles to c. Along c they cost 0.275 meV per magnetic atom more, so K = −1.05 MJ/m³, to within about 0.04 from the k-points and how they are summed.", "In meV per magnetic atom, the energy along a less that along c is made of −0.264 from spin–orbit coupling in second variation with smearing, −0.007 from removing the smearing and −0.004 from the dipolar fields between the atoms (without a sample's shape). Half the change in each element's spin–orbit energy is La −0.049, Co −0.235, Ge +0.028, P +0.002. That splits what two elements cause together equally between them, and would add up to the first part if second order were exact.", "Orbital moments are means over a site's atoms, projected on orthogonalised (Löwdin) atomic orbitals, in second variation, and positive where parallel to the atom's spin.", "As a magnet it has no easy axis, and so no magnetic hardness.", "The dipolar part is summed over the spin density of the run without spin–orbit coupling. It leaves out each atom's field on itself, taking an atom to be all the points that lie nearest to it. With touching spheres as the atoms, it would be −0.003 meV per magnetic atom, in place of −0.004.", "In its projected form, r²SCAN sees the spin density only along the direction that is being tested, so a tilt of the spins away from that direction has no exchange field. Symmetry lets the spins cant when they lie along some of these directions. The projected form leaves out the energy of that canting, which can exceed the whole anisotropy, and reverse its sign.", "The finest k-mesh has 8,748 points. The directions' energies are summed on it by tetrahedra, which have no smearing but converge more slowly with the k-mesh. The density, the spin and orbital moments and the elements' shares have a Gaussian smearing of 0.1 eV. The PAW data and the cutoff, of 561 eV, are the defaults of the DFT code.", "The remaining notes are on the crystal's structure and ground state.", "The magnetic order is undecided, since the lowest states are too close to rank with confidence."]}, "run_times": {"this_property": ["r²SCAN single point (10 atoms, 324 k-points, spin-polarised): 1.9 min on 4 vCPUs (Intel Xeon).", "NumPy and SciPy, dipolar sum over the spin density: 14 s on 4 vCPUs (Intel Xeon).", "r²SCAN single point with force-theorem magnetic anisotropy, continued from the converged state, 2 runs (10 atoms, 324 k-points, spin-polarised): 17 min (2,592-point k-mesh for the non-self-consistent bands) and 34 min (8,748-point k-mesh for the non-self-consistent bands) on 4 vCPUs (Intel Xeon).", "Together these used 3.6 vCPU-hours."]}}